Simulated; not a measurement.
{"formula": "VAs", "space_group": "Cmcm", "property": "altermagnetism and spin splitting", "method": {"name": "r²SCAN", "program": "dft", "known_error": "Its classing of a given order agreed with a second analysis for all 137 antiferromagnets in our tests, so it is as sure as the calculated order and structure."}, "notes": ["In the calculated order, spins are opposed in all of the V2–V2 pairs at 2.91 Å and in all of the V1–V2 pairs at 2.94 Å. An element's sites are numbered as they come in the structure. The real crystal's pattern can be another.", "The remaining notes are on the crystal's structure and ground state.", "r²SCAN can give a metal moments that are too large, or that the real one lacks, and can choose the wrong order."], "structure": {"cell": {"a": 3.324, "b": 8.936, "c": 11.975}, "sites": [["V", "4c", 0, 0.1228, 0.25], ["V", "8f", 0, 0.4282, 0.1091], ["As", "4c", 0, 0.8327, 0.25], ["As", "8f", 0, 0.1416, 0.0466]], "relaxed_in": "r²SCAN", "starting_structure": "a calculated one from the Alexandria database"}, "values": {"is_altermagnet": false, "largest_spin_moment_within_a_sphere_μB": 1.15}, "ground_state": {"method": "r²SCAN", "program": "dft", "energy_above_hull_meV_per_atom": 128, "magnetic_order": "antiferromagnetic"}, "notes_on_the_results": {"notes": ["It isn't an altermagnet, since an inversion takes one spin's atoms to the other's, which makes the two spins' bands the same at every k-point. None of the orders that were searched is one.", "The remaining notes are on the crystal's structure and ground state.", "The crystal lies 128 meV per atom above another structure of this formula, one from the Materials Project in space group Cmcm too but 10% larger in volume."]}}